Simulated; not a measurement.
{"formula": "SrYAg2", "space_group": "P4/mmm", "property": "plasma frequency and Fermi velocity", "method": {"name": "r²SCAN", "program": "The DFT code and BoltzTraP2 26.3.1", "known_error": "In our tests on 28 metals, its plasma frequencies missed the measured ones by 13% in the median and were mostly too high, most of all in the magnets Fe and FeSn, at 1.7 and 2.6 times the measured."}, "notes": ["BoltzTraP2 interpolated the bands from 192 irreducible k-points. The sums over the Fermi surface are at 300 K, without spin–orbit coupling. The plasma frequency is Drude's, unscreened. All electrons are taken to have one mean free path λ, which isn't calculated. Correlations that make electrons heavier are left out."], "structure": {"cell": {"a": 3.745, "c": 7.589}, "sites": [["Sr", "1a", 0, 0, 0], ["Y", "1b", 0, 0, 0.5], ["Ag", "2h", 0.5, 0.5, 0.2916]], "relaxed_in": "r²SCAN", "starting_structure": "a calculated one from the Alexandria database"}, "values": {"plasma_frequency_eV": 4.71, "rms_fermi_velocity_1e5_m_per_s": 5.07, "resistivity_times_mean_free_path_1e-16_ohm_m2": 12.1, "lowest_plasma_frequency_eV": 4.33, "highest_plasma_frequency_eV": 4.89, "resistivity_times_mean_free_path_along_best_axis_1e-16_ohm_m2": 11.4, "resistivity_times_mean_free_path_along_worst_axis_1e-16_ohm_m2": 14.0}, "ground_state": {"method": "r²SCAN", "program": "dft", "energy_above_hull_meV_per_atom": 36, "magnetic_order": "none"}, "notes_on_the_results": {"notes": ["The plasma frequency is 4.89 eV in the ab plane and 4.33 along c, with a root mean square of 4.71. On their own k-mesh, these sums have 0.88 states per eV and atom at the Fermi level.", "The resistivity times λ is 11.4 × 10⁻¹⁶ Ω m² in the ab plane and 14.0 along c, with a harmonic mean of 12.1."]}, "run_times": {"this_property": ["r²SCAN single point with band energies, 3 runs (4 atoms, 432 k-points): from 10 s (bands at 75 k-points) to 21 s (bands at 320 k-points) on 4 vCPUs (AMD EPYC), summing to 47 s.", "BoltzTraP2, band interpolation and Boltzmann transport, 2 runs (4 atoms, 4 bands): 5 s (75 irreducible k-points) and 6 s (192 irreducible k-points) on 4 vCPUs (AMD EPYC).", "Together these used 3.9 vCPU-minutes."]}}